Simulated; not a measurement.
{"formula": "NdMnAsO", "space_group": "P4/nmm", "property": "Bader charges", "method": {"name": "r²SCAN, with Bader's analysis of the density", "program": "our DFT code", "known_error": "In our tests on ten compounds of lanthanides with 4f in the core, our DFT code's charge on the lanthanide was 0.03 to 0.08 e higher than VASP's, and no other element's differed by more."}, "notes": ["A Bader charge is not an oxidation state: in a salt it's usually smaller, and in an alloy it also counts how the atoms share the space.", "Our own script averages the atoms' charges, and gives any maximum of the density on a bond between two like atoms of a non-metal or metalloid to those atoms.", "The remaining notes are on the crystal's structure and ground state.", "Nd is calculated as trivalent, with its 4f electrons held in the core, so their moment and levels are left out. Its PAW file is pslibrary's, regenerated with an added f projector that was set by agreement with VASP.", "r²SCAN can choose the wrong magnetic order, or give one to a crystal that really has none."], "caution": "The crystal's structure or ground state is in some doubt; see the notes after the results.", "structure": {"origin_choice": 2, "cell": {"a": 4.066, "c": 8.962}, "sites": [["Nd", "2c", 0.25, 0.25, 0.3698], ["Mn", "2a", 0.75, 0.25, 0], ["As", "2c", 0.25, 0.25, 0.8308], ["O", "2b", 0.75, 0.25, 0.5]], "relaxed_in": "r²SCAN", "starting_structure": "a calculated one from the Materials Project"}, "values": {"mean_charges_e": {"Nd": 2.08, "Mn": 0.75, "As": -1.44, "O": -1.39}, "mean_basin_volumes_Å3": {"Nd": 18.0, "Mn": 13.7, "As": 29.0, "O": 13.3}}, "ground_state": {"method": "r²SCAN", "program": "our DFT code", "energy_above_hull_meV_per_atom": 0, "magnetic_order_without_4f_moments": "antiferromagnetic"}, "notes_on_the_results": {"notes": ["The remaining notes are on the crystal's structure and ground state.", "Without a U, the gap in r²SCAN of a compound with moments on an open d shell can be several times too narrow."]}, "run_times": {"this_property": ["Our DFT code, r²SCAN single point with Bader charges (8 atoms, 294 k-points, spin-polarised): 49 s on 4 vCPUs (AMD EPYC)."]}}